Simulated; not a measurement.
{"formula": "C24H26Cl2CoN4O16", "space_group": "P-1", "property": "Bader charges", "method": {"name": "r²SCAN+rVV10, with Bader's analysis of the density", "program": "our DFT code", "known_error": "In our tests on over 100 crystals, our DFT code's and VASP's mean charges of an element differed by 0.01 e in the median, and by about 0.3 e at most, in perchlorates, where our DFT code's match a calculation with all the electrons."}, "notes": ["Sites are numbered by element in the order of the structure's list, and are given only where an element's atoms differ by 0.05 e or more.", "A Bader charge is not an oxidation state: in a salt it's usually smaller, and in an alloy it also counts how the atoms share the space.", "Our own script averages the atoms' charges, and gives any maximum of the density on a bond between two like atoms of a non-metal or metalloid to those atoms.", "The remaining notes are on the crystal's structure and ground state.", "Without a U, the gap in r²SCAN+rVV10 of a compound with moments on an open d shell can be several times too narrow.", "r²SCAN+rVV10 can choose the wrong magnetic order, or give one to a crystal that really has none."], "caution": "The crystal's structure or ground state is in some doubt; see the notes after the results.", "structure": {"cell": {"a": 8.527, "b": 8.547, "c": 10.936, "alpha": 84.38, "beta": 84.36, "gamma": 61.09}, "sites": [["N", "2i", 0.064, 0.3232, 0.9827], ["N", "2i", 0.0914, 0.9729, 0.2645], ["H", "2i", 0.0836, 0.5629, 0.6535], ["H", "2i", 0.1439, 0.6659, 0.897], ["H", "2i", 0.1744, 0.295, 0.4768], ["H", "2i", 0.1848, 0.0194, 0.7392], ["H", "2i", 0.2139, 0.0985, 0.1596], ["H", "2i", 0.2722, 0.2593, 0.7678], ["H", "2i", 0.3444, 0.6219, 0.6062], ["H", "2i", 0.3151, 0.6905, 0.0704], ["H", "2i", 0.3696, 0.3915, 0.8056], ["H", "2i", 0.3647, 0.7981, 0.9635], ["H", "2i", 0.4077, 0.1907, 0.8935], ["H", "2i", 0.4827, 0.7782, 0.478], ["H", "2i", 0.4659, 0.9905, 0.2995], ["Co", "1a", 0, 0, 0], ["C", "2i", 0.0876, 0.6473, 0.5739], ["C", "2i", 0.0852, 0.8664, 0.3667], ["C", "2i", 0.0828, 0.5885, 0.9417], ["C", "2i", 0.0642, 0.1638, 0.603], ["C", "2i", 0.0594, 0.2736, 0.5002], ["C", "2i", 0.1505, 0.4103, 0.9238], ["C", "2i", 0.2316, 0.6783, 0.5481], ["C", "2i", 0.2327, 0.7899, 0.4444], ["C", "2i", 0.2231, 0.0151, 0.2422], ["C", "2i", 0.3095, 0.3086, 0.8424], ["C", "2i", 0.3725, 0.8337, 0.4178], ["C", "2i", 0.3644, 0.9491, 0.3196], ["O", "2i", 0.0411, 0.9625, 0.8137], ["O", "2i", 0.1276, 0.154, 0.9645], ["O", "2i", 0.1717, 0.4728, 0.2165], ["O", "2i", 0.2116, 0.0856, 0.668], ["O", "2i", 0.265, 0.7986, 0.0158], ["O", "2i", 0.4263, 0.3045, 0.3342], ["O", "2i", 0.4328, 0.2335, 0.1291], ["O", "2i", 0.4354, 0.5001, 0.1687], ["Cl", "2i", 0.3649, 0.3781, 0.2137]], "relaxed_in": "r²SCAN+rVV10", "starting_structure": "a measured one from the Crystallography Open Database"}, "values": {"mean_charges_e": {"N": -0.73, "H": 0.23, "Co": 1.46, "C": 0.2, "O": -1.0, "Cl": 3.31}, "charges_of_unlike_sites_e": {"N1": -0.7, "N2": -0.75, "H1": 0.07, "H2": 0.18, "H3": 0.09, "H4": 0.64, "H5": 0.15, "H6": 0.1, "H7": 0.08, "H8": 0.64, "H9": 0.07, "H10": 0.64, "H11": 0.07, "H12": 0.12, "H13": 0.13, "C1": -0.03, "C2": 0.4, "C3": 0.48, "C4": 0.62, "C5": 0.0, "C6": 0.49, "C7": -0.02, "C8": 0.01, "C9": 0.47, "C10": 0.0, "C11": -0.01, "C12": 0.03, "O1": -0.71, "O2": -0.64, "O3": -1.06, "O4": -1.2, "O5": -1.25, "O6": -1.07, "O7": -1.03, "O8": -1.05}, "mean_basin_volumes_Å3": {"N": 9.3, "H": 5.0, "Co": 9.1, "C": 10.0, "O": 16.2, "Cl": 5.5}}, "ground_state": {"method": "r²SCAN+rVV10", "program": "our DFT code", "energy_above_hull_meV_per_atom": 508, "magnetic_order": "ferromagnetic", "kind_of_order_is_decided_in_this_method": false}, "notes_on_the_results": {"notes": ["The remaining notes are on the crystal's structure and ground state.", "The crystal's relaxation moved far from the starting structure.", "Its volume ends 6% smaller than in the measured structure from which it began. The calculation leaves out thermal and zero-point expansion.", "The magnetic order is undecided, since the lowest states are too close to rank with confidence. The spins lie 8.5 Å or more apart and hardly couple, so they would be paramagnetic at all but the lowest temperatures."]}, "run_times": {"this_property": ["Our DFT code, r²SCAN+rVV10 single point with Bader charges (73 atoms, 80 k-points, spin-polarised): 5.9 min on 16 vCPUs (AMD EPYC)."]}}